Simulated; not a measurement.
{"material": "amorphous Zn₅₀Ge₂₆Sn₂₄ oxide", "family": "amorphous oxide semiconductors", "design": {"base": "Zn", "second": "Sn", "second_percent": 24, "third": "Ge", "third_percent": 26, "fourth": null, "fourth_percent": 0}, "nominal_atomic_percent": {"Ge": 10.4, "O": 60.0, "Sn": 9.6, "Zn": 20.0}, "method": "The learned potential PET-MAD-S 1.6 cooled 6 melts of about 100 atoms (starting temperature 3300 to 3800 K) at 73 to 83 K/ps, with its pressure corrected to DFT's, to 45% of their starting temperature, and then to 300 K in a few ps. r²SCAN+rVV10 then relaxed each glass's atoms and volume at 0 K. Springs kept the hot anions from pairing. So fast a quench leaves more disorder than a real glass has, and the composition may really crystallise or unmix. VASP then calculated the cells in r²SCAN+rVV10 at one k-point, without spin. A cell counts as relaxed if no force is over 0.15 eV/Å. A learned potential proposes how the ions follow a strain or a field, and directions in which it slides are pinned. That can leave one cell's modulus a fifth too high. The moduli are Voigt's averages, an upper bound. Neighbours are counted within 1.32 times the cation's usual distance to its three nearest anions, and their means are over the cations. The mean bond length averages each kind of bond's median. The formation energy is from the elements' crystals and molecules, whose runs had their own cutoff and k-meshes, with no correction. The electrons' responses are plain r²SCAN's. ε∞ is from our DFT code, by perturbation theory on a 3×3×3 mesh, with the cells as VASP had relaxed them. The ions' part of κ is VASP's, with Born charges from a finite field at one k-point. The spectrum is VASP's, of independent electrons on a 3×3×3 mesh, with the empty bands raised by HSE06's shift. Tauc's line is fitted where α is 30,000 to 200,000 per cm, and no gap is given where it ends well below the cells' lowest transitions. The index is at 633 nm, from our DFT code's ε∞, with that spectrum's dispersion.", "check_against_measurements": {"summary": "Against measurements on dense films and bulk glasses of oxides and oxynitrides, this method's mean error, and its root-mean-square error in a change, were: density 1% low and 5% (45 cases); Young's modulus 18% low and 21% (29 cases); index 1% high and 3% (34 cases); dielectric constant κ 3% low and 37% (76 cases); Tauc gap 13% low and 23% (31 cases, and 1 with no value). Over amorphous materials of all sorts, they were 1% high and 2% for 50 bond lengths, and 1% high and 13% for 53 coordination numbers. No formation energy or thermal conductivity was compared. Those cases had ε∞ from VASP's finite field at one k-point, so the index and κ with our DFT code's ε∞ haven't been compared with measurements.", "properties": {"density": {"bar": "met", "least_change_taken_as_resolved": "12%"}, "Young's modulus": {"bar": "missed, with an error in a change of 21% (23% among films), against a bar of 11% and 64% for predicting no change", "least_change_taken_as_resolved": "26%"}, "refractive index": {"bar": "missed, with an error in a change of 4.1% among films, against a bar of 3.5% and 19% for predicting no change", "least_change_taken_as_resolved": "7%"}, "dielectric constant κ": {"bar": "missed, with an error in a change of 37% (45% among films), against a bar of 15% and 90% for predicting no change", "least_change_taken_as_resolved": "57%"}, "mean bond length": {"bar": "missed, with an error in a change of 2.7% among films, against a bar of 2% and 22% for predicting no change", "least_change_taken_as_resolved": "4%"}, "mean coordination number": {"bar": "missed, with an error in a change of 13% (15% among films), against a bar of 10% and 69% for predicting no change", "least_change_taken_as_resolved": "17%"}}}, "density_g_per_cm3": {"mean": 5.521, "standard_error": 0.045, "cells": 6}, "youngs_modulus_gpa": {"mean": 96.379, "standard_error": 1.803, "cells": 6}, "refractive_index": {"mean": 1.985, "standard_error": 0.009, "cells": 4}, "static_dielectric_constant": {"mean": 11.883, "standard_error": 0.316, "cells": 4}, "mean_coordination": {"mean": 4.708, "standard_error": 0.033, "cells": 6}, "mean_bond_length_angstrom": {"mean": 1.963, "standard_error": 0.002, "cells": 6}, "formation_energy_ev_per_atom": {"mean": -1.687, "standard_error": 0.007, "cells": 6}, "reuss_lower_bound_on_youngs_modulus_gpa": 88.649, "neighbours": {"Ge": {"O": {"number": 4.29, "median_distance_angstrom": 1.774}}, "O": {"Ge": {"number": 0.739, "median_distance_angstrom": 1.774}, "Sn": {"number": 0.922, "median_distance_angstrom": 2.051}, "Zn": {"number": 1.478, "median_distance_angstrom": 2.003}}, "Sn": {"O": {"number": 5.724, "median_distance_angstrom": 2.051}}, "Zn": {"O": {"number": 4.433, "median_distance_angstrom": 2.003}}}, "notes_on_the_results": {"remarks": ["HSE06's highest filled and lowest empty levels at Γ, which may be a defect's, lie 2.72, 2.74, 2.76, 2.77 eV apart in the cells. It puts the six levels on each side of the gap 1.25 eV further apart, on average, than r²SCAN does.", "No Tauc gap is given, since the fitted line ends below the cells' lowest transitions.", "The cells' own indices are 1.985, 1.991, 1.962, 2.003, and those cells' mean density is 5.458 g/cm³."]}, "run_times": ["r²SCAN response to a field in our DFT code, 4 runs (100 atoms): 27 to 42 s each on one H100."]}